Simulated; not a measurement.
{"formula": "BiOI", "space_group": "P4/nmm", "property": "refractive index and optical absorption", "method": {"name": "r²SCAN with spin–orbit coupling, by independent particles, with the shift that would give HSE06's gap without the coupling, and without excitons, local fields or phonons", "program": "dft", "known_error": "In our tests it missed 15 measured gaps of compounds of Tl, Pb or Bi by 0.4 eV on average, mostly too low, and eight refractive indices were 4% too high."}, "notes": ["Each transition is smeared by 0.1 eV, which limits how well an onset is placed.", "Local fields would lower the index and the absorption most for light polarised perpendicular to its layers. In our tests on four layered semiconductors, that index less the one within the layers was 0.2 to 0.6 too high, so a large birefringence may be half the real one, and a small one many times too small or of the wrong sign.", "The remaining notes are on the crystal's structure and ground state.", "The gap in r²SCAN+rVV10 is typically 20 to 30% too narrow, by our tests.", "With spin–orbit coupling a gap in r²SCAN+rVV10 is usually too narrow, so it needn't be nearer the real one than the gap without."], "caution": "Some of these results are doubtful; see the notes after them.", "structure": {"origin_choice": 2, "cell": {"a": 3.99, "c": 9.239}, "sites": [["Bi", "2c", 0.25, 0.25, 0.1319], ["O", "2a", 0.75, 0.25, 0], ["I", "2c", 0.25, 0.25, 0.6689]], "relaxed_in": "r²SCAN+rVV10", "starting_structure": "a measured one from the Crystallography Open Database"}, "values": {"refractive_index_at_long_wavelengths": 2.77, "electronic_permittivity": 7.69, "refractive_index_at_589_nm": 3.2, "refractive_index_at_589_nm_by_polarisation": {"across c": 3.35, "along c": 2.88}, "birefringence_at_long_wavelengths": 0.275, "birefringence_at_589_nm": 0.468, "abbe_number": null, "onset_of_direct_absorption_at_1_per_μm_eV": 2.17, "onset_above_band_gap_eV": 0.25, "onset_of_direct_absorption_at_10_per_μm_eV": 2.62, "direct_absorption_at_589_nm_per_μm": 0.52, "efficiency_of_an_ideal_solar_cell_0.5_μm_thick_by_direct_absorption_percent": 17.5}, "measured": ["The measured band gap is 1.89 eV, at an unstated temperature, taken here to be of the form with space group P4/nmm (quoted by Shi et al., Physical Review B, 2016).", "A measured gap includes the effects of vibrations and of spin–orbit coupling, which usually narrow it, and an optical one is lower again by the exciton's binding. Where the gap is indirect, a value that isn't said to be direct or indirect may be the lowest direct gap."], "ground_state": {"method": "r²SCAN+rVV10", "program": "dft", "energy_above_hull_meV_per_atom": 0, "magnetic_order": "none"}, "notes_on_the_results": {"notes": ["Every transition is moved up by 0.42 eV, which without the coupling would make the least direct gap 2.63 eV, as in HSE06. The coupling narrows r²SCAN's least direct gap by 0.62 eV, to 1.58 eV, which the shift makes 2.01 eV. It narrows r²SCAN's band gap by 0.41 eV, and the same change turns the 2.33 eV in HSE06 into 1.92 eV.", "Some polarisation reaches 1 per μm at 2.14 eV, and at 2.43 eV all of them do, a spread of 0.29 eV. By axis, it is first reached at 2.14 eV across c and 2.43 eV along c.", "Up to 9 eV, the mean ε₂, smoothed, has peaks of 9.0 at 3.8 eV, 10 at 4.9 eV, 9.5 at 5.9 eV and 7.5 at 6.7 eV.", "Light of 589 nm lies above the direct gap, so the index there is the real part of a complex one, which we haven't tested and which can change fast with the wavelength. The mean index rises by 0.4612 from 656 to 486 nm, for an Abbe number of 4.8, which doesn't count, since the crystal absorbs at or near those wavelengths.", "Sunlight (AM1.5G) offers 16.5 mA/cm² above the band gap of 1.92 eV, of which a film 500 nm thick on a mirror, with no reflection at its front, absorbs 11.8 by direct transitions. With only the radiative loss of a perfect absorber with that gap, a film's efficiency would be 17.5%.", "Without the coupling, by the same functional and shift, absorption would reach 1 per μm at 2.85 eV, which is 0.52 eV above its band gap of 2.33 eV; the spread between polarisations would be 0.35 eV; the index at 589 nm would be 2.84; a film's efficiency would be 5.8%."]}, "run_times": {"this_property": ["r²SCAN single point, 2 runs (6 atoms): 3 s (64 k-points) and 9 s (256 k-points) on 4 vCPUs (AMD EPYC).", "r²SCAN single point with band energies, 3 runs (6 atoms, 64 k-points): from 6 s (bands at 10 k-points) to 10 s (bands at 63 k-points) on 4 vCPUs (AMD EPYC), summing to 24 s.", "HSE06 single point with band energies (6 atoms, 64 k-points, bands at 2 k-points): 15 s on 16 vCPUs (AMD EPYC).", "r²SCAN+SOC single point with band energies (6 atoms, 64 k-points, with a search for the band edges over many further k-points): 9 s on 16 vCPUs (AMD EPYC).", "r²SCAN+SOC single point with independent-particle optics (6 atoms, 147 k-points, 18,375-point k-mesh for the optics, 56 empty bands): 11 min on 32 vCPUs (AMD EPYC).", "r²SCAN single point with independent-particle optics (6 atoms, 147 k-points, 18,375-point k-mesh for the optics, 28 empty bands): 2.1 min on 16 vCPUs (AMD EPYC).", "r²SCAN single point with independent-particle optics (6 atoms, 100 k-points, 28 empty bands): 53 s on 4 vCPUs (AMD EPYC).", "Together these used 6.8 vCPU-hours."]}}